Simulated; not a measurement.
{"formula": "PbGaNpO5", "space_group": "C2/c", "property": "effective masses", "method": {"name": "r²SCAN without spin–orbit coupling or phonons, as the bare bands' conductivity masses, averaged over each edge's carriers at 300 K", "program": "The DFT code and BoltzTraP2 26.3.1"}, "notes": ["A carrier's mass is the harmonic mean over directions.", "The distance to the next band is the least at one k-point, among the states within 0.1 eV of the edge.", "A density-of-states mass is that of one band with both spins which would hold as many carriers.", "The moments are held in their order, which a real crystal may have lost at 300 K. Another order, even of nearly the same energy, can halve or double a heavy mass.", "Values are capped at 50 mₑ. A heavier mass is only rough, and the interpolation's noise can make it far too light.", "In reality an actinide's 5f bands are much changed by spin–orbit coupling and by correlation, which are left out, so the figures for any edge that is made of them are only a rough guide.", "Coordinates of k are in the reciprocal axes of the conventional cell.", "The remaining notes are on the crystal's structure and ground state.", "A partly filled 5f shell has several states in r²SCAN, and a calculation can end in one that is up to 0.1 eV per atom above the lowest, with another gap and another ranking of the magnetic orders.", "The ground state's moments on neptunium are the spins alone, without the orbital moments that spin–orbit coupling brings. The real moments on neptunium, and their order, may be quite different, or they may vanish.", "r²SCAN puts the filled 5f levels of neptunium too high and the empty ones too low, so the real gap may be much wider than r²SCAN's, as it was by 1.5 to 2 eV in our tests of three dioxides.", "With spin–orbit coupling a gap in r²SCAN is usually too narrow, so it needn't be nearer the real one than the gap without.", "r²SCAN can choose the wrong magnetic order, or give one to a crystal that really has none."], "caution": "Some of these results are doubtful; see the notes after them.", "values": {"electron_mass_mₑ": 4.0, "electron_masses_by_direction_mₑ": {"along c": 1.5, "normal to the bc plane": 13, "along b": "over 50"}, "electron_density_of_states_mass_mₑ": 6.0, "effective_density_of_conduction_states_at_300_K_per_cm3": 3.7e+20, "conduction_bottom_at": "zone-boundary point k = (0.5, 0.5, 0)", "distance_to_the_next_conduction_band_of_its_spin_eV": 0.01, "distance_to_the_conduction_bottom_of_the_other_spin_eV": 0.6, "hole_mass_mₑ": 8.6, "hole_masses_by_direction_mₑ": {"at 11° from the normal to the ab plane": 4.2, "along b": 16, "at 11° from a": 21}, "hole_density_of_states_mass_mₑ": 5.3, "effective_density_of_valence_states_at_300_K_per_cm3": 3.1e+20, "valence_top_at": "zone-boundary point k = (0, 1, 0)", "distance_to_the_next_valence_band_of_its_spin_eV": 0.1, "distance_to_the_valence_top_of_the_other_spin_eV": 1.51}, "structure": {"cell": {"a": 7.076, "b": 9.765, "c": 7.887, "beta": 114.38}, "sites": [["Pb", "4e", 0, 0.3222, 0.25], ["Ga", "4e", 0, 0.6846, 0.25], ["Np", "4a", 0, 0, 0], ["O", "4e", 0, 0.0795, 0.25], ["O", "8f", 0.1048, 0.2105, 0.6142], ["O", "8f", 0.1958, 0.4367, 0.9105]], "relaxed_in": "r²SCAN", "starting_structure": "a calculated one from the Alexandria database"}, "ground_state": {"method": "r²SCAN", "program": "dft", "energy_above_hull_meV_per_atom": 63, "magnetic_order": "ferromagnetic", "kind_of_order_is_decided_in_this_method": false}, "notes_on_the_results": {"notes": ["Electrons, whose edge lies at the zone-boundary point k = (0.5, 0.5, 0): 1.51 mₑ along c, 12.7 normal to the bc plane and 300 along b, with a harmonic mean of 4.02. Their density-of-states mass, that of one band with both spins which would hold as many carriers as all their valleys do, is 6.00 mₑ. At the edge's own wavevector, the next band of its spin lies 0.10 eV higher. Among the states within 0.1 eV of the edge, that vertical distance falls to about 0.01 eV. The other spin's edge lies about 0.60 eV higher.", "The gap of these bands, 0.92 eV, is well under HSE06's, 2.90, so their edges may be other states than the real ones, or have other shapes.", "The remaining notes are on the crystal's structure and ground state.", "The magnetic order is undecided, since the lowest states are too close to rank with confidence.", "The gap depends on the order: in r²SCAN and on the same k-points, another state, with opposed spins and no net moment, has a gap that is 0.07 eV wider."], "on_the_method": {"known_error": "We have no test on magnets or on bands as narrow as its electrons' and holes', whose masses depend strongly on the functional, and whose real carriers often hop as small polarons."}}, "run_times": {"this_property": ["r²SCAN single point with band energies, 5 runs (16 atoms, 192 k-points, spin-polarised): from 44 s (bands at 261 k-points) to 2.8 min (bands at 320 k-points) on 16 vCPUs, summing to 6.8 min.", "BoltzTraP2, band interpolation and Boltzmann transport (16 atoms, 7 bands, 587 irreducible k-points): 9 s on 4 vCPUs (AMD EPYC).", "Together these used 1.8 vCPU-hours."]}}